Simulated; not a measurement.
{"material": "amorphous SiO₂/largely crystalline HfO₂ with an oxide layer of 75% Ti and 25% Hg", "family": "dipole layers between amorphous silica and largely crystalline hafnia", "design": {"dopant": "Ti", "codopant": "Hg", "share": 25}, "added_cations_1e14_per_cm2": {"Hg": 1.81, "Ti": 5.44}, "method": "Learned potentials made this structure. NEP89 quenched the two films, and PET-MAD relaxed them, and then, with every mass set to 25 u, melted the middle of the stack at 5000 K, held it at 3200 K for 4.5 ps, cooled it to 1400 K in 9 ps and then to 100 K, and relaxed it. r²SCAN at 500 eV (PAW, Γ point, dipole correction) then relaxed it for up to 12 steps, towards 0.12 eV/Å. Atoms tagged 0 stayed where the potentials put them, and those tagged 2 moved as one body. The undoped stacks' and crystalline oxides' values were calculated beforehand in the DFT code, with the same PAW files. A threshold shift is the vacuum step of a blank, which is the same stack with a layer of HfO₂, less this stack's.", "check_against_measurements": "This method missed its check: for six elements, differences between mean shifts were 0.32 V off, where 0.25 was allowed and predicting no change gives 0.44. That supports a large change's direction, and not its size. The other quantities are unchecked. No measured shift was compared for Hg. Measured with Ti alone, in other stacks: about +0.25 V for 1 nm of its oxide (Maeng et al., Applied Physics Letters 96, 082905, 2010).", "limits": "There is no silicon channel, gate metal or fixed charge, and the layer was put at the interface by hand. The potentials have no explicit long-range electrostatics. PET-MAD's energies favour large dipoles more than r²SCAN's do, so it probably exaggerates differences between layers. The slab's free faces can set its gap. The melt's height is fixed by an assumed volume for each oxide, which the added thickness mostly repeats.", "note": "This is one small glass. Its step scatters from glass to glass by 0.6 to 1.2 V, depending on the layer, so only the mean of many is a prediction. A state's shares are as the DFT code divides it among the atoms, and another division would give other shares.", "zero_of_the_shifts": "The blank only adds HfO₂ to HfO₂, which should shift nothing, yet its vacuum step lies 0.26 ± 0.05 V from that of the stack with no layer, for an unknown cause. So the zero of these shifts is unsure by about that much, and those from the blank were mostly more negative than the measured ones.", "threshold_shift_of_all_cells_V": {"mean": -0.39, "standard_error": 0.068, "cells": 112, "mean_from_the_stack_with_no_layer": -0.12}, "left_out_of_the_mean_because": "the gap was under 0.2 eV", "r2SCAN": {"vacuum_step_hafnia_less_silica_eV": -0.54, "slab_gap_eV": 0.006, "highest_filled_state_shares": {"O": 0.4, "Si": 0.02, "Hf": 0.0, "Ti": 0.02, "Hg": 0.57}, "lowest_empty_state_shares": {"O": 0.92, "Si": 0.0, "Hf": 0.03, "Ti": 0.01, "Hg": 0.04}, "threshold_shift_V": -1.053, "largest_force_left_eV_per_angstrom": 1.195, "dopants": {"Hg": {"effective_coordination_number": 3.69, "oxygen_bond_angstrom": 2.44, "share_of_its_oxygens_on_Si": 0.7, "share_of_its_oxygens_on_Hf": 0.0}, "Ti": {"effective_coordination_number": 4.14, "oxygen_bond_angstrom": 1.848, "share_of_its_oxygens_on_Si": 0.26, "share_of_its_oxygens_on_Hf": 0.57}}, "Si_O_Si_bridges": 44, "oxygens_on_one_Si": 8, "O_O_bonds": 0}, "structure_from_the_learned_potentials": {"cell_angstrom": [10.5, 10.5, 29.0], "elements": "O O O Si O O Si O O Si Si Si O O Si Si O Si O Si O Si Si Si O O Si O Si O O O Si Si O O Si O O Si O O Si O O O O O O O O O O Si O Si Si O O Si O O O O O O O O Si O O O O O O O Hf Hf Hf Hf Hf Hf O Hf O Hf O O O O Hf O Hf O O O Hf O O Hf O O O O O O Hf Hf O O O O Hf Hf O O O O O O O O O O Hf O O O O O Hf Hf Hf Hf O Hf O Hf O O O O O Hf Ti O Ti O Ti O O O Ti O O Ti O O Hg Ti O O O Hg O O", "tags": "1001000010000011101111011111001000101000010000101111001100011000011101012112222121111112122211222211221111112121212121112122212122112222121212211111111111111111111111", "positions_angstrom": [[9.292, 10.22, 13.399], [1.394, 6.51, 7.433], [8.62, 4.161, 5.176], [0.48, 6.831, 11.202], [8.257, 10.079, 8.715], [5.277, 7.773, 5.647], [3.845, 8.242, 6.215], [9.301, 0.424, 6.614], [4.97, 8.35, 10.111], [4.896, 7.31, 8.926], [1.675, 0.043, 8.801], [8.517, 4.153, 8.304], [9.757, 8.275, 7.347], [2.667, 0.768, 7.764], [7.903, 10.351, 10.28], [7.107, 2.502, 11.059], [5.704, 2.499, 11.928], [6.628, 7.547, 6.501], [4.224, 6.028, 9.674], [2.656, 0.387, 11.859], [4.052, 2.184, 9.901], [5.344, 9.418, 11.235], [4.367, 3.67, 6.218], [2.13, 10.436, 14.773], [8.562, 9.168, 11.135], [9.936, 5.621, 11.633], [8.452, 5.189, 11.15], [7.262, 6.225, 11.464], [2.022, 5.938, 6.05], [6.277, 7.185, 8.068], [6.284, 10.43, 10.408], [3.202, 4.806, 6.084], [3.911, 0.792, 6.754], [8.727, 9.536, 7.265], [6.534, 2.714, 9.52], [3.847, 7.892, 7.819], [9.197, 8.823, 12.621], [3.892, 2.138, 5.796], [4.679, 3.568, 7.808], [0.535, 7.675, 8.153], [0.061, 2.708, 6.344], [7.992, 3.727, 11.674], [7.195, 4.681, 5.846], [7.486, 8.92, 6.434], [1.434, 8.998, 8.397], [0.747, 5.16, 5.334], [9.371, 7.833, 16.08], [3.81, 9.864, 5.973], [0.146, 7.149, 9.637], [8.218, 1.314, 10.941], [1.85, 10.413, 13.148], [3.019, 1.938, 12.19], [7.202, 4.192, 7.384], [10.064, 4.243, 5.995], [4.585, 6.556, 12.31], [3.619, 5.873, 11.211], [5.148, 2.332, 8.736], [7.341, 6.294, 5.785], [0.371, 0.977, 8.6], [4.161, 2.761, 11.424], [1.968, 0.149, 10.398], [2.702, 7.331, 5.461], [9.688, 4.899, 7.447], [8.979, 2.593, 8.42], [5.714, 4.137, 5.368], [0.108, 8.068, 12.182], [3.707, 4.29, 11.507], [8.398, 5.074, 9.562], [9.943, 1.676, 7.469], [2.057, 6.388, 11.312], [5.21, 1.019, 7.75], [4.055, 10.12, 11.808], [9.943, 0.806, 23.824], [9.845, 5.119, 15.853], [7.738, 1.791, 18.868], [1.194, 3.199, 21.808], [2.946, 4.616, 22.29], [1.194, 1.954, 23.396], [8.2, 7.198, 23.399], [1.394, 7.432, 19.614], [6.446, 4.617, 22.289], [10.06, 9.683, 16.905], [4.833, 3.726, 15.523], [8.125, 8.664, 19.742], [7.664, 2.113, 14.05], [4.202, 2.062, 16.424], [6.256, 7.39, 19.588], [8.205, 8.448, 21.817], [2.106, 4.76, 15.545], [1.196, 5.727, 22.009], [9.947, 9.862, 22.302], [1.197, 8.448, 21.816], [1.197, 3.692, 19.392], [8.744, 6.862, 19.214], [9.95, 8.495, 23.779], [2.945, 8.496, 23.772], [8.195, 1.951, 23.394], [2.943, 3.249, 23.765], [0.397, 8.065, 18.046], [6.896, 5.659, 18.752], [9.944, 3.247, 23.77], [4.694, 0.478, 22.006], [3.246, 7.352, 19.193], [6.11, 8.775, 12.48], [8.477, 4.39, 18.363], [10.416, 2.442, 14.666], [4.672, 8.691, 19.637], [9.733, 6.259, 17.503], [4.697, 5.731, 22.001], [3.255, 3.5, 17.687], [6.443, 3.248, 23.76], [2.935, 4.569, 20.209], [2.943, 9.865, 22.298], [3.802, 5.1, 16.493], [2.95, 6.054, 23.818], [6.442, 4.221, 20.174], [8.197, 0.474, 22.01], [0.585, 3.304, 17.502], [5.095, 5.004, 18.178], [2.535, 2.064, 19.682], [2.945, 0.808, 23.82], [0.942, 5.731, 18.66], [1.193, 0.476, 22.011], [4.692, 3.204, 21.806], [6.445, 9.865, 22.298], [5.132, 1.82, 18.328], [6.447, 6.054, 23.817], [6.43, 9.843, 20.18], [8.201, 3.199, 21.808], [8.198, 5.727, 22.006], [6.773, 0.54, 17.66], [4.467, 3.417, 19.442], [4.694, 1.954, 23.39], [4.698, 7.2, 23.396], [9.946, 6.052, 23.822], [9.947, 4.614, 22.294], [8.67, 0.64, 16.241], [1.197, 7.199, 23.4], [5.065, 9.482, 17.8], [6.448, 8.496, 23.77], [2.827, 9.75, 20.187], [4.696, 8.453, 21.814], [6.443, 0.808, 23.818], [1.203, 0.601, 19.702], [8.636, 3.093, 19.704], [5.743, 0.9, 16.004], [9.106, 1.205, 14.532], [10.007, 4.442, 20.312], [6.335, 6.996, 12.78], [0.708, 9.946, 15.331], [4.267, 7.066, 16.307], [2.659, 1.351, 15.387], [4.743, 8.742, 16.091], [6.633, 6.004, 14.347], [6.463, 8.591, 15.434], [7.737, 7.341, 15.375], [8.128, 9.49, 17.966], [7.51, 6.295, 16.882], [1.046, 3.508, 10.065], [0.563, 3.788, 15.802], [10.276, 2.062, 19.759], [9.988, 9.625, 20.218], [3.371, 9.419, 15.122], [7.073, 3.975, 14.419], [8.281, 7.744, 13.459], [0.94, 0.174, 17.878]]}, "structure_after_r2SCAN": {"cell_angstrom": [10.5, 10.5, 29.0], "elements": "O O O Si O O Si O O Si Si Si O O Si Si O Si O Si O Si Si Si O O Si O Si O O O Si Si O O Si O O Si O O Si O O O O O O O O O O Si O Si Si O O Si O O O O O O O O Si O O O O O O O Hf Hf Hf Hf Hf Hf O Hf O Hf O O O O Hf O Hf O O O Hf O O Hf O O O O O O Hf Hf O O O O Hf Hf O O O O O O O O O O Hf O O O O O Hf Hf Hf Hf O Hf O Hf O O O O O Hf Ti O Ti O Ti O O O Ti O O Ti O O Hg Ti O O O Hg O O", "tags": "1001000010000011101111011111001000101000010000101111001100011000011101012112222121111112122211222211221111112121212121112122212122112222121212211111111111111111111111", "positions_angstrom": [[9.224, 10.011, 13.411], [1.394, 6.51, 7.433], [8.62, 4.161, 5.176], [0.465, 6.748, 11.164], [8.257, 10.079, 8.715], [5.277, 7.773, 5.647], [3.845, 8.242, 6.215], [9.301, 0.424, 6.614], [4.975, 8.336, 10.129], [4.896, 7.31, 8.926], [1.675, 0.043, 8.801], [8.517, 4.153, 8.304], [9.757, 8.275, 7.347], [2.667, 0.768, 7.764], [7.903, 10.285, 10.287], [7.079, 2.44, 11.051], [5.674, 2.443, 11.92], [6.628, 7.547, 6.501], [4.229, 6.014, 9.664], [2.652, 0.274, 11.886], [4.036, 2.132, 9.886], [5.36, 9.362, 11.283], [4.367, 3.67, 6.218], [2.078, 10.088, 14.778], [8.519, 9.055, 11.114], [9.905, 5.534, 11.601], [8.385, 5.137, 11.156], [7.192, 6.164, 11.438], [2.022, 5.938, 6.05], [6.277, 7.185, 8.068], [6.291, 10.404, 10.478], [3.202, 4.806, 6.084], [3.911, 0.792, 6.754], [8.727, 9.536, 7.265], [6.537, 2.682, 9.524], [3.847, 7.892, 7.819], [9.132, 8.635, 12.595], [3.892, 2.138, 5.796], [4.679, 3.568, 7.808], [0.535, 7.675, 8.153], [0.061, 2.708, 6.344], [7.971, 3.658, 11.703], [7.195, 4.681, 5.846], [7.486, 8.92, 6.434], [1.434, 8.998, 8.397], [0.747, 5.16, 5.334], [9.396, 7.415, 16.024], [3.81, 9.864, 5.973], [0.121, 7.107, 9.619], [8.23, 1.268, 10.943], [1.833, 10.262, 13.155], [2.998, 1.848, 12.202], [7.202, 4.192, 7.384], [10.064, 4.243, 5.995], [4.538, 6.471, 12.287], [3.587, 5.792, 11.166], [5.148, 2.332, 8.736], [7.341, 6.294, 5.785], [0.371, 0.977, 8.6], [4.128, 2.694, 11.4], [1.97, 0.115, 10.408], [2.702, 7.331, 5.461], [9.688, 4.899, 7.447], [8.979, 2.593, 8.42], [5.714, 4.137, 5.368], [0.081, 7.966, 12.159], [3.616, 4.202, 11.462], [8.378, 5.036, 9.576], [9.943, 1.676, 7.469], [2.017, 6.27, 11.265], [5.21, 1.019, 7.75], [4.057, 10.047, 11.85], [9.926, 0.19, 23.811], [9.888, 4.716, 15.856], [7.701, 1.14, 18.938], [1.176, 2.584, 21.795], [2.929, 4.001, 22.276], [1.176, 1.338, 23.383], [8.182, 6.583, 23.386], [1.375, 7.119, 19.657], [6.428, 4.002, 22.276], [9.977, 9.26, 16.869], [4.83, 3.307, 15.558], [8.11, 8.13, 19.744], [7.531, 1.831, 14.119], [4.169, 1.642, 16.433], [6.263, 6.813, 19.594], [8.188, 7.832, 21.803], [2.131, 4.344, 15.576], [1.178, 5.111, 21.996], [9.929, 9.247, 22.289], [1.18, 7.833, 21.803], [1.291, 3.189, 19.272], [8.735, 6.335, 19.163], [9.932, 7.879, 23.765], [2.928, 7.881, 23.759], [8.178, 1.336, 23.381], [2.926, 2.634, 23.751], [0.429, 7.631, 17.994], [6.952, 5.138, 18.684], [9.927, 2.632, 23.756], [4.677, -0.137, 21.992], [3.205, 6.782, 19.179], [6.106, 8.69, 12.521], [8.407, 3.764, 18.295], [10.325, 2.109, 14.586], [4.694, 8.072, 19.628], [9.78, 5.894, 17.455], [4.68, 5.115, 21.988], [3.225, 3.065, 17.729], [6.425, 2.632, 23.747], [2.954, 4.003, 20.19], [2.926, 9.249, 22.285], [3.81, 4.703, 16.532], [2.933, 5.438, 23.804], [6.509, 3.644, 20.12], [8.18, -0.141, 21.997], [0.537, 2.835, 17.437], [5.129, 4.548, 18.17], [2.5, 1.498, 19.606], [2.927, 0.193, 23.807], [0.832, 5.319, 18.824], [1.175, -0.139, 21.998], [4.675, 2.589, 21.792], [6.427, 9.25, 22.284], [5.183, 1.382, 18.276], [6.429, 5.439, 23.803], [6.405, 9.251, 20.189], [8.183, 2.584, 21.795], [8.18, 5.112, 21.992], [6.725, -0.019, 17.585], [4.53, 2.95, 19.422], [4.676, 1.339, 23.377], [4.681, 6.585, 23.382], [9.928, 5.437, 23.808], [9.929, 3.998, 22.28], [8.537, 0.222, 16.27], [1.179, 6.584, 23.387], [5.097, 8.945, 17.824], [6.43, 7.881, 23.756], [2.693, 9.122, 20.127], [4.679, 7.837, 21.8], [6.425, 0.192, 23.805], [1.192, 0.098, 19.77], [8.462, 2.576, 19.638], [5.534, 0.27, 15.986], [8.96, 0.912, 14.597], [10.045, 3.765, 20.242], [6.281, 6.886, 12.808], [0.658, 9.581, 15.33], [4.248, 6.67, 16.245], [2.565, 0.983, 15.466], [4.698, 8.385, 16.053], [6.642, 5.741, 14.267], [6.445, 8.21, 15.432], [7.727, 6.961, 15.368], [8.082, 8.946, 17.948], [7.546, 5.855, 16.838], [0.008, 2.324, 12.044], [0.584, 3.384, 15.778], [10.201, 1.566, 19.778], [10.017, 8.991, 20.19], [3.297, 9.036, 15.074], [6.998, 3.712, 14.409], [8.254, 7.529, 13.425], [0.752, -0.238, 17.939]]}, "run_times": ["melt and quench of 2 cells with the learned potential PET-MAD, 64 runs (166 atoms): 3,304 to 5,383 s each on 4 vCPUs (AMD EPYC, Intel Xeon).", "r²SCAN relaxation, 123 runs (166 atoms): 114 to 1,283 s each on 16 vCPUs (AMD EPYC, Intel Xeon).", "HSE06 single point, 4 runs (166 atoms): 434 to 530 s each on 16 vCPUs (AMD EPYC)."]}